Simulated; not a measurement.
{"formula": "CaAuAl", "space_group": "Pnma", "property": "a calculation that gave no result", "of": {"calculation": "a search for hops in a learned potential", "settings": {"ion": "Al", "by": "vacancy"}}, "method": {"name": "a search for hops in a learned potential, for the crystal as relaxed in r²SCAN", "program": "UPET 0.3.1, and the DFT code"}, "structure": {"cell": {"a": 7.286, "b": 4.511, "c": 7.758}, "sites": [["Ca", "4c", 0.0164, 0.25, 0.1808], ["Au", "4c", 0.2909, 0.25, 0.8839], ["Al", "4c", 0.1513, 0.25, 0.5662]], "relaxed_in": "r²SCAN", "starting_structure": "a calculated one from the Materials Project"}, "ground_state": {"method": "r²SCAN", "program": "dft", "energy_above_hull_meV_per_atom": 0, "magnetic_order": "none"}, "notes_on_the_results": {"notes": ["No barrier is given for Al by vacancies in all three directions, since the lowest path that was found between Al's own sites needs a hop of 4.63 Å, while Ca's lie 3.15 Å from them, so that a cycle of jumps through those, which isn't tried, may be lower. So DFT had no sound path to calculate. The search ran in the learned potential PET-MAD, in a supercell of 48 atoms that repeats every 10.6 Å, with the crystal's lattice held. The vacancy and its saddles were then relaxed again in a cell of 288 atoms (18.8 Å), whose energies are given. Energies are counted from the vacancy's lowest form. The lowest hops are one of 3.32 Å, with its saddle at 1.61 eV; one of 4.63 Å in the ac plane, at 2.85 eV; one of 4.51 Å along b, at 2.94 eV; one of 4.71 Å, at 3.91 eV in the smaller cell. A saddle that is given only for the smaller cell couldn't be followed into the larger. Of 6 candidate hops, 4 were followed to a saddle. As the potential relaxes them, without DFT, the hops that it followed to a saddle cross the crystal in all three directions at 2.85 eV, which fails a check and may be far off. That figure doesn't count as a value. Every barrier, place, length and energy here, but the perfect crystal's, comes from structures that the learned potential relaxed and DFT didn't. In the supercell the potential has 1.65 eV for the saddle that limits its own easiest path, and on the same structures, with no atom moved, a second potential, PET-OMat, has 1.79 eV."]}, "run_times": {"this_calculation": ["The learned potential PET-MAD, relaxations and nudged elastic bands for a vacancy's hops, then single points of the smaller cell in PET-OMat (47 atoms, at least 4 paths, minima and saddles relaxed again with 287 atoms): 4.4 min on 16 vCPUs (AMD EPYC)."]}}